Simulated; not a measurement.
{"formula": "Sr2ZnSbO6", "space_group": "P2_1/c", "property": "plasma frequency and Fermi velocity", "method": {"name": "r²SCAN", "program": "The DFT code and BoltzTraP2 26.3.1", "known_error": "In our tests on 28 metals, its plasma frequencies missed the measured ones by 13% in the median and were mostly too high, most of all in the magnets Fe and FeSn, at 1.7 and 2.6 times the measured."}, "notes": ["BoltzTraP2 interpolated the bands from 4688 irreducible k-points. The sums over the Fermi surface are at 300 K, without spin–orbit coupling. The plasma frequency is Drude's, unscreened. All electrons are taken to have one mean free path λ, which isn't calculated. Correlations that make electrons heavier are left out.", "These are the figures of the magnetic order that is given, and can change much with that order.", "The remaining notes are on the crystal's structure and ground state.", "r²SCAN can give a metal moments that are too large, or that the real one lacks, and can choose the wrong order."], "caution": "The crystal's structure or ground state is in some doubt; see the notes after the results.", "values": {"plasma_frequency_eV": 1.85, "rms_fermi_velocity_1e5_m_per_s": 1.77, "resistivity_times_mean_free_path_1e-16_ohm_m2": 27.2, "lowest_plasma_frequency_eV": 1.79, "highest_plasma_frequency_eV": 1.92, "resistivity_times_mean_free_path_along_best_axis_1e-16_ohm_m2": 26.4, "resistivity_times_mean_free_path_along_worst_axis_1e-16_ohm_m2": 28.8, "spin_polarisation_of_current_percent": -99}, "structure": {"cell": {"a": 5.688, "b": 5.605, "c": 9.777, "beta": 125.4}, "sites": [["Sr", "4e", 0.246, 0.0098, 0.7485], ["Zn", "2a", 0, 0, 0], ["Sb", "2d", 0.5, 0, 0.5], ["O", "4e", 0.2129, 0.232, 0.4714], ["O", "4e", 0.2393, 0.741, 0.471], ["O", "4e", 0.3099, 0.0033, 0.2554]], "relaxed_in": "r²SCAN", "starting_structure": "a calculated one from the Alexandria database"}, "ground_state": {"method": "r²SCAN", "program": "dft", "energy_above_hull_meV_per_atom": 66, "magnetic_order": "ferromagnetic"}, "notes_on_the_results": {"notes": ["The plasma frequency is 1.92 eV along b, 1.84 at 18° from the normal to the bc plane and 1.79 at 18° from c, with a root mean square of 1.85.", "The resistivity times λ is 26.4 × 10⁻¹⁶ Ω m² at 2° from the normal to the bc plane, 26.6 along b and 28.8 at 2° from c, with a harmonic mean of 27.2.", "The mean plasma frequency is 0.11 eV for the majority spin and 1.85 eV for the minority spin, which add in squares. In these sums the two spins have 0.01 and 0.52 states per eV and atom, with root-mean-square velocities of 0.97 and 1.78 × 10⁵ m/s. With one relaxation time, the current's spin polarisation is 99%, in favour of the minority spin.", "The remaining notes are on the crystal's structure and ground state.", "The crystal's carriers and moments are those of holes in its anions' p bands. A functional without exact exchange spreads such holes too far, and so can a hybrid on the same symmetric structure. A real crystal would probably trap them, on single anions or in bonds between two, and not be a magnetic metal."]}, "run_times": {"this_property": ["r²SCAN single point with band energies, 22 runs (20 atoms, 350 k-points, spin-polarised): from 27 s (bands at 84 k-points) to 2.7 min (bands at 468 k-points) on 16 vCPUs, summing to 32 min.", "BoltzTraP2, band interpolation and Boltzmann transport, 4 runs (20 atoms): from 4 s (18 bands, 84 irreducible k-points) to 15 s (19 bands, 1,692 irreducible k-points) on 4 vCPUs (Intel Xeon), summing to 28 s.", "BoltzTraP2, band interpolation and Boltzmann transport (20 atoms, 19 bands, 4,688 irreducible k-points): 94 s on 32 vCPUs (AMD EPYC).", "Together these used 9.5 vCPU-hours."]}}